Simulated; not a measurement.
{"formula": "CsI2Br", "space_group": "Pnma", "property": "refractive index and optical absorption", "method": {"name": "r²SCAN+rVV10 by independent particles, moved to HSE06's gap, without excitons, local fields, phonons or spin–orbit coupling", "program": "dft", "known_error": "In our tests on 54 crystals with direct gaps over 1.2 eV, it missed the refractive index measured below the gap by 3% on average, while Abbe numbers were about a quarter too high, and absorption near the edge was often only half the measured."}, "notes": ["Local fields, which are strong in a molecule or a molecular ion, would lower the index most along its bonds, and can halve the birefringence. If p, d or f levels of I form a band edge, spin–orbit coupling mixes them, which can brighten a weak or forbidden transition, though not one that parity forbids, and can shrink the spread between polarisations.", "The onsets share the error of HSE06's gap. In our tests on 150 semiconductors to which it gave 1 to 4 eV, HSE06 missed the measured gap by 0.3 eV on average, and was up to about 1 eV too narrow in ionic ones.", "Coordinates of k are in the reciprocal axes of the conventional cell.", "The remaining notes are on the crystal's structure and ground state.", "The gap of a halide in r²SCAN+rVV10 is typically 25 to 35% too narrow, by our tests.", "With spin–orbit coupling a gap in r²SCAN+rVV10 is usually too narrow, so it needn't be nearer the real one than the gap without."], "caution": "Some of these results are doubtful; see the notes after them.", "structure": {"cell": {"a": 10.803, "b": 6.544, "c": 9.627}, "sites": [["Cs", "4c", 0.1642, 0.25, 0.0456], ["I", "4c", 0.1277, 0.25, 0.5476], ["I", "4c", 0.4254, 0.25, 0.7653], ["Br", "4c", 0.3365, 0.25, 0.3632]], "relaxed_in": "r²SCAN+rVV10", "starting_structure": "a calculated one from the Materials Project"}, "values": {"refractive_index_at_long_wavelengths": 2.19, "electronic_permittivity": 4.78, "refractive_index_at_589_nm": 2.41, "refractive_index_at_589_nm_by_polarisation": {"along a": 2.85, "along b": 1.79, "along c": 2.47}, "birefringence_at_long_wavelengths": 0.737, "birefringence_at_589_nm": 1.059, "abbe_number": 5.3, "onset_of_direct_absorption_at_1_per_μm_eV": 2.87, "onset_above_band_gap_eV": 0.05, "onset_of_direct_absorption_at_10_per_μm_eV": 2.92, "direct_absorption_at_589_nm_per_μm": 0, "efficiency_of_an_ideal_solar_cell_0.5_μm_thick_by_direct_absorption_percent": 6.0}, "ground_state": {"method": "r²SCAN+rVV10", "program": "dft", "energy_above_hull_meV_per_atom": 0, "magnetic_order": "none"}, "notes_on_the_results": {"notes": ["Every transition is moved up by 0.65 eV, which makes the least direct gap 2.87 eV, as in HSE06. The band gap in HSE06 is 2.82 eV, and without phonons nothing is absorbed between the two.", "The transition across r²SCAN+rVV10's least direct gap, at a point near k = (0, 0, 0.44), is weak: its Kane energy 2|p|²/m is 0.68 eV, as a mean over polarisations (1.8 along a, 0.00 along b and 0.21 along c). Several states lie at each end, and the Kane energy is summed over those at one end. The first transition at that point whose mean Kane energy is 1 eV or more lies 0.35 eV higher. But absorption is strong just above that gap, so the transition across the least direct gap doesn't describe the edge.", "Some polarisation reaches 1 per μm at 2.87 eV, and at 3.05 eV all of them do, a spread of 0.18 eV. By axis, it is first reached at 2.87 eV along a, 3.05 eV along b and 2.88 eV along c.", "Up to 10 eV, the mean ε₂, smoothed by 0.1 eV, has peaks of 17 at 3.9 eV and 5.0 at 8.1 eV.", "Sunlight (AM1.5G) offers 2.9 mA/cm² above the band gap of 2.82 eV, of which a film 500 nm thick on a mirror, with no reflection at its front, absorbs 2.6. With only the radiative loss of a perfect absorber with that gap, a film's efficiency would be 6.0%.", "Spin–orbit coupling, which is left out, narrows the least direct gap by 0.25 eV, and may move the onsets by as much. The Abbe number would be lower, with the edge so near to blue light."]}, "run_times": {"this_property": ["HSE06 single point with band energies (16 atoms, 16 k-points, bands at 4 k-points): 26 s on 32 vCPUs (AMD EPYC).", "r²SCAN+rVV10 single point with independent-particle optics (16 atoms, 24 k-points, 12-point k-mesh for the optics, 213 bands, k·p interpolation between the k-points): 61 s on 4 vCPUs (AMD EPYC).", "r²SCAN+rVV10 single point with independent-particle optics (16 atoms, 24 k-points, 1 k-point for the optics, 36 empty bands): 52 s on 4 vCPUs (AMD EPYC).", "Together these used 21 vCPU-minutes."]}}